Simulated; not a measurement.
{"formula": "ReO2F3", "space_group": "P2_1/c", "property": "Seebeck coefficient against doping and temperature", "of": {"carriers": "holes"}, "method": {"name": "Boltzmann equation at a constant relaxation time, on r²SCAN's bands with spin–orbit coupling and without rVV10", "program": "The DFT code and BoltzTraP2 26.3.1", "known_error": "In our only tests with gaps over 1 eV in r²SCAN, on three oxides and TiCoSb, whose gaps reach 2.2 eV, it fell short of all 14 measured coefficients, typically by a third. Our checks add no k-points between the lines that a note describes, so a value can occasionally be off by several times what they show, above all where many bands cross near an edge, as in a supercell."}, "notes": ["Each mass is that of one parabolic band with as many holes and the same conductivity or Seebeck coefficient.", "The values without an axis are for grains of all orientations side by side. In so low a symmetry the axes are the conductivity's principal ones, which are found anew at each doping and temperature.", "While one sign of carrier conducts, the coefficient depends on how the relaxation time changes with energy, and not on its length. The second set of values has scattering in proportion to the density of states, which in doped crystals missed measurements by more, nearly always falling short, and sometimes had the wrong sign.", "Doping only moves the Fermi level in the static crystal's bands, which is crude at 10²¹ per cm³. Phonon drag and polarons are left out, and whether the crystal can be so doped or so heated isn't calculated.", "The remaining notes are on the crystal's structure and ground state.", "The gap of a halide in r²SCAN+rVV10 is typically 25 to 35% too narrow, by our tests.", "With spin–orbit coupling a gap in r²SCAN+rVV10 is usually too narrow, so it needn't be nearer the real one than the gap without."], "caution": "Some of these results are doubtful; see the notes after them.", "values": {"net_doping_per_cm3": [1e+18, 1e+19, 1e+20, 1e+21], "seebeck_coefficient_microvolt_per_K": {"300 K": [810, 611, 413, 219], "600 K": [871, 672, 474, 276], "900 K": [885, 687, 488, 289]}, "seebeck_coefficient_with_scattering_by_density_of_states_microvolt_per_K": {"300 K": [775, 577, 380, 193], "600 K": [872, 674, 476, 281], "900 K": [892, 694, 495, 296]}, "seebeck_coefficient_by_axis_microvolt_per_K": {"best conducting": {"300 K": [819, 621, 423, 230], "600 K": [879, 680, 482, 283], "900 K": [889, 691, 492, 292]}, "second": {"300 K": [807, 608, 411, 220], "600 K": [880, 682, 484, 286], "900 K": [894, 695, 497, 297]}, "third": {"300 K": [797, 599, 400, 198], "600 K": [838, 640, 441, 242], "900 K": [859, 660, 462, 262]}}, "conductivity_over_relaxation_time_1e18_per_ohm_m_s": {"300 K": [0.00092, 0.0092, 0.091, 0.82], "600 K": [0.00059, 0.0059, 0.059, 0.57], "900 K": [0.00047, 0.0047, 0.047, 0.46]}, "conductivity_over_relaxation_time_by_axis_1e18_per_ohm_m_s": {"best conducting": {"300 K": [0.0012, 0.012, 0.12, 1.1], "600 K": [0.00084, 0.0084, 0.083, 0.81], "900 K": [0.00069, 0.0069, 0.069, 0.67]}, "second": {"300 K": [0.00086, 0.0086, 0.085, 0.77], "600 K": [0.00057, 0.0057, 0.057, 0.56], "900 K": [0.00048, 0.0048, 0.048, 0.47]}, "third": {"300 K": [0.0007, 0.007, 0.07, 0.62], "600 K": [0.00036, 0.0036, 0.036, 0.34], "900 K": [0.00025, 0.0025, 0.025, 0.24]}}, "fermi_level_below_the_valence_band_top_eV": {"300 K": [-0.2, -0.14, -0.08, -0.02], "600 K": [-0.44, -0.32, -0.2, -0.08], "900 K": [-0.69, -0.52, -0.34, -0.15]}, "conductivity_mass_in_electron_masses": {"300 K": [31, 31, 31, 34], "600 K": [48, 48, 48, 50], "900 K": [59, 59, 60, 61]}, "seebeck_mass_in_electron_masses": {"300 K": [12, 12, 12, 11], "600 K": [9.3, 9.3, 9.3, 9.0], "900 K": [6.9, 6.9, 6.9, 6.7]}, "highest_power_factor_over_relaxation_time_1e10_W_per_m_K2_s": {"300 K": 3.9, "600 K": 4.3, "900 K": 3.8}, "doping_at_that_power_factor_per_cm3": {"300 K": 1e+21, "600 K": 1e+21, "900 K": 1e+21}, "seebeck_coefficient_at_that_power_factor_microvolt_per_K": {"300 K": 219, "600 K": 276, "900 K": 289}, "gap_of_these_bands_eV": 3.94}, "structure": {"cell": {"a": 5.363, "b": 4.817, "c": 12.336, "beta": 99.04}, "sites": [["Re", "4e", 0.1813, 0.2208, 0.3682], ["O", "4e", 0.2444, 0.0882, 0.9826], ["O", "4e", 0.3432, 0.5716, 0.9024], ["F", "4e", 0.0445, 0.0408, 0.2125], ["F", "4e", 0.1332, 0.6002, 0.1098], ["F", "4e", 0.4038, 0.1199, 0.7883]], "relaxed_in": "r²SCAN+rVV10", "starting_structure": "a calculated one from the Materials Project"}, "ground_state": {"method": "r²SCAN+rVV10", "program": "dft", "energy_above_hull_meV_per_atom": 0, "magnetic_order": "none"}, "notes_on_the_results": {"notes": ["The holes are so heavy that they may hop rather than move in bands, which the calculation assumes.", "The bands have a gap of 3.94 eV, against a gap of 4.10 eV without spin–orbit coupling.", "The sums count the calculated bands' states within 1.2 eV of the band edges, with BoltzTraP2's limit on the Fermi function's argument (fd._FD_XMAX) set to 60. For the second set, our script finds the mean squared velocity at each energy in bins of 0.005 meV, on up to eight randomly shifted k-meshes.", "BoltzTraP2 interpolated the bands from 582 k-points that symmetry leaves distinct, and misses further points near the edges by about 2 meV. The crystal's lattice planes lie up to 12.2 Å apart, so each k-point near a band edge was put on a line of 16 across the zone, at right angles to those planes. As a check, the sums were repeated with lines of half as many, and with a Fourier series that is smoother from one line to the next, each time with other random shifts. That changes the given tables of Seebeck coefficients and conductivities by 2% or less, with a coefficient's size taken as at least 86 μV/K and at most 500.", "The highest power factor is sought among the dopings of 10¹⁷ to 10²¹ per cm³ that give the coefficient the carriers' own sign, and leave the Fermi level within 0.5 eV of the gap. At 300, 600 and 900 K it is still rising at one of those limits."]}, "run_times": {"this_property": ["r²SCAN single point (24 atoms, 32 k-points): 14 s on 4 vCPUs (AMD EPYC).", "r²SCAN single point (24 atoms, 120 k-points): 15 s on 16 vCPUs (AMD EPYC).", "r²SCAN single point with band energies, 2 runs (24 atoms, 32 k-points): 10 s (bands at 53 k-points) and 14 s (bands at 95 k-points) on 16 vCPUs (AMD EPYC).", "r²SCAN single point with band energies (24 atoms, 32 k-points, bands at 15 k-points): 19 s on 4 vCPUs (AMD EPYC).", "r²SCAN+SOC single point with band energies, 2 runs (24 atoms, 32 k-points): 25 s (bands at 39 k-points) and 25 s (bands at 40 k-points) on 16 vCPUs (AMD EPYC).", "r²SCAN+SOC single point with band energies, 3 runs (24 atoms, 32 k-points, bands at 183 k-points): 2.7 to 3.3 min each on 16 vCPUs (Intel Xeon), summing to 9.1 min.", "BoltzTraP2, band interpolation and Boltzmann transport, 3 runs (24 atoms, 25 bands): from 31 s to 63 s (both of those: 582 irreducible k-points) on 4 vCPUs (AMD EPYC), summing to 2.3 min.", "Together these used 3.0 vCPU-hours."]}}